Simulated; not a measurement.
{"formula": "Tl4AlF7", "space_group": "C2/m", "property": "band gap", "method": {"name": "HSE06, without phonons or spin–orbit coupling, but for the values that name the coupling", "program": "dft", "known_error": "In our tests on ten halides of Tl or Pb, HSE06 without spin–orbit coupling missed the measured gap by 0.3 eV on average, either way."}, "notes": ["HSE06's band edges were sought on its k-mesh, at points where the ground state's bands lie at or near their edges, and where its own levels pointed to a narrower gap. So a place that symmetry doesn't fix is usually taken from those bands, and is only rough.", "The change that spin–orbit coupling makes to the gap is from HSE06 made self-consistent with it.", "In our tests on five halides of Tl or Pb, HSE06's gap with the coupling was 0.4 to 1.0 eV narrower than the measured one.", "Coordinates of k are in the reciprocal axes of the conventional cell."], "caution": "The crystal's structure or ground state is in some doubt; see the notes after the results.", "structure": {"cell": {"a": 12.967, "b": 3.733, "c": 11.175, "beta": 126.47}, "sites": [["Tl", "4i", 0.2182, 0, 0.6332], ["Tl", "4i", 0.4158, 0, 0.1968], ["Al", "2a", 0, 0, 0], ["F", "2b", 0, 0.5, 0], ["F", "4i", 0.0813, 0, 0.1974], ["F", "4i", 0.148, 0, 1.022], ["F", "4i", 0.3565, 0, 0.5541]], "relaxed_in": "r²SCAN+rVV10", "starting_structure": "a calculated one from the Alexandria database"}, "values": {"band_gap_eV": 4.19, "gap_type": "indirect", "valence_top_at": "near k = (0.92, 0.31, −0.92)", "conduction_bottom_at": "near k = (0.95, 0.47, −0.51)", "least_direct_gap_eV": 4.47, "least_direct_gap_at": "near k = (0.95, 0.47, −0.51)", "band_gap_with_spin_orbit_eV": 4.0, "least_direct_gap_with_spin_orbit_eV": 4.29}, "ground_state": {"method": "r²SCAN+rVV10", "program": "dft", "energy_above_hull_meV_per_atom": 35, "band_gap_eV": 3.63, "band_gap_with_spin_orbit_eV": 3.43, "magnetic_order": "none"}, "notes_on_the_results": {"notes": ["The remaining notes are on the crystal's structure and ground state.", "The crystal's relaxation moved far from the starting structure.", "The crystal's strongest bonds, judged by their lengths, formed layers before its relaxation, and now form a three-dimensional network."]}, "run_times": {"this_property": ["HSE06 single point with band energies, 2 runs (12 atoms): 23 s (24 k-points, bands at 4 k-points) and 43 s (30 k-points, bands at 10 k-points) on 16 vCPUs (Intel Xeon).", "HSE06+SOC single point with band energies (12 atoms, 24 k-points, bands at 4 k-points): 3.0 min on 16 vCPUs (Intel Xeon).", "Together these used 65 vCPU-minutes."]}}